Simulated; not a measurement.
{"formula": "WNi4P16", "space_group": "C2/c", "property": "surface energy and work function", "of": {"face": "(1 0 -1)", "termination": "P, with Ni at 0.52 Å and 3 P at 1.20 Å beneath it as cut"}, "method": {"name": "r²SCAN on a slab", "program": "dft", "known_error": "In our r²SCAN tests, work functions were 0.2 eV too low on average and up to 0.7 (37 faces of 16 crystals), and five elements' mean surface energies within 21% of measurement; compounds' are untested."}, "notes": ["The slab has no spin, so any moment that Ni would take up at the face is left out.", "The surface stress is rough: in our test on one face of a metal, it went from 0.8 to 1.9 N/m with the mesh and the thickness.", "The cut isn't flat, but goes round some atoms.", "The cut breaks 10.2 Ni–P (2.27 to 2.31 Å) and 3.4 W–P (2.52 Å) bonds per nm², for the two new faces together.", "The slab is bare and stoichiometric. A learned potential (PET-OMat) chose its cut and starting positions, from which r²SCAN relaxed it. A reconstruction may have been missed, and no other thickness was tried.", "The values leave out spin–orbit coupling."], "structure": {"cell": {"a": 19.624, "b": 5.683, "c": 11.118, "beta": 101}, "sites": [["W", "4e", 0, 0.1051, 0.25], ["Ni", "8f", 0.1062, 0.4048, 0.5748], ["Ni", "8f", 0.2495, 0.056, 0.1286], ["P", "8f", 0.0038, 0.2373, 0.6068], ["P", "8f", 0.0617, 0.4482, 0.3684], ["P", "8f", 0.0622, 0.2184, 0.0805], ["P", "8f", 0.1209, 0.0046, 0.8397], ["P", "8f", 0.141, 0.3727, 0.7812], ["P", "8f", 0.1419, 0.0389, 0.543], ["P", "8f", 0.2132, 0.4355, 0.0542], ["P", "8f", 0.2211, 0.1622, 0.3123]], "relaxed_in": "r²SCAN", "starting_structure": "a calculated one from the Materials Project", "slab": {"atoms": 84, "thickness_A": 10.4, "surface_cell": {"a": 5.68, "b": 20.63, "gamma": 90.0}}}, "values": {"surface_energy_J_per_m2": 0.81, "work_function_eV": 5.15, "tensile_surface_stress_averaged_over_directions_N_per_m": 1.3, "outer_atoms_move_out_from_slab_middle_A": {"P": -0.16}}, "ground_state": {"method": "r²SCAN", "program": "dft", "energy_above_hull_meV_per_atom": 12, "magnetic_order": "none"}, "run_times": {"this_property": ["The learned potential PET-OMat, first guess at the structure, which DFT may not use (42 atoms): 10 s on 4 vCPUs (AMD EPYC).", "The learned potential PET-OMat, screening and relaxations of candidate slabs, 4 runs: from 83 s (at most 112 atoms, 1 face) to 4.0 min (at most 200 atoms, 6 faces) on 16 vCPUs (AMD EPYC), summing to 11 min.", "r²SCAN relaxation in a fixed cell, 3 runs (cell with vacuum): from 56 s (42 atoms, 28 k-points, 7 steps) to 2.3 min (84 atoms, 28 k-points, 5 steps) on 16 vCPUs (AMD EPYC), summing to 4.8 min.", "r²SCAN single point, 6 runs: from 58 s (42 atoms, 60 k-points, cell with vacuum) to 2.1 min (84 atoms, 50 k-points, cell with vacuum) on 16 vCPUs (AMD EPYC), summing to 9.6 min.", "Together these used 6.7 vCPU-hours.", "These runs were for 3 cuts of its faces together."]}}